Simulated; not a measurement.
{"formula": "KAg2UCl8", "space_group": "P-1", "property": "effective masses", "method": {"name": "r²SCAN+U without spin–orbit coupling or phonons, as the bare bands' conductivity masses, averaged over each edge's carriers at 300 K", "program": "The DFT code and BoltzTraP2 26.3.1"}, "notes": ["A carrier's mass is the harmonic mean over directions.", "The distance to the next band is the least at one k-point, among the states within 0.1 eV of the edge.", "A density-of-states mass is that of one band with both spins which would hold as many carriers.", "The moments are held in their order, which a real crystal may have lost at 300 K. Another order, even of nearly the same energy, can halve or double a heavy mass.", "Values are capped at 50 mₑ. A heavier mass is only rough, and the interpolation's noise can make it far too light.", "These masses can depend strongly on the U, and with the same U two codes differed by a quarter in one of our tests. Real carriers in such a crystal may hop as small polarons, which are left out.", "In reality an actinide's 5f bands are much changed by spin–orbit coupling and by correlation, which are left out, so the figures for any edge that is made of them are only a rough guide.", "Coordinates of k are in the reciprocal axes of the conventional cell.", "The remaining notes are on the crystal's structure and ground state.", "The ground state's moments on uranium are the spins alone, without the orbital moments that spin–orbit coupling brings. The real moments on uranium, and their order, may be quite different, or they may vanish.", "In our tests on UO₂, CeO₂ and CeF₃, the gap in r²SCAN+U was about 1 to 3 eV too narrow (against the measured gaps in Chen and Kaltsoyannis, J. Phys. Chem. C 126, 11426, 2022; Lukens et al., Chemical Science, 2023; and Itoh et al., Journal of Luminescence, 2009).", "r²SCAN+U can choose the wrong magnetic order, or give one to a crystal that really has none."], "caution": "Some of these results are doubtful; see the notes after them.", "values": {"electron_mass_mₑ": 11, "electron_masses_by_direction_mₑ": {"at 11° from [011]": 5.6, "at 3° from a": 12, "at 12° from [01−1]": "over 50"}, "electron_density_of_states_mass_mₑ": 4.5, "effective_density_of_conduction_states_at_300_K_per_cm3": 2.4e+20, "conduction_bottom_at": "zone-boundary point k = (0, 0, 0.5)", "distance_to_the_next_conduction_band_of_its_spin_eV": 0.01, "distance_to_the_conduction_bottom_of_the_other_spin_eV": 0.53, "hole_mass_mₑ": 4.5, "hole_masses_by_direction_mₑ": {"at 11° from b": 2.0, "at 14° from [101]": 6.6, "at 24° from a": "over 50"}, "hole_density_of_states_mass_mₑ": 5.0, "effective_density_of_valence_states_at_300_K_per_cm3": 2.8e+20, "valence_top_at": "zone-boundary point k = (0, 0, 0.5)", "distance_to_the_next_valence_band_of_its_spin_eV": 0.49, "distance_to_the_valence_top_of_the_other_spin_eV": 0.02}, "structure": {"cell": {"a": 6.298, "b": 6.958, "c": 9.175, "alpha": 110.11, "beta": 92.49, "gamma": 97.95}, "sites": [["K", "1a", 0, 0, 0], ["Ag", "2i", 0.4687, 0.3321, 0.8157], ["U", "1b", 0, 0, 0.5], ["Cl", "2i", 0.1012, 0.7505, 0.2429], ["Cl", "2i", 0.1572, 0.8053, 0.6525], ["Cl", "2i", 0.3583, 0.2396, 0.5298], ["Cl", "2i", 0.4481, 0.2652, 0.0645]], "relaxed_in": "r²SCAN+U (U = 1 eV on uranium)", "starting_structure": "a calculated one from the Alexandria database"}, "ground_state": {"method": "r²SCAN+U", "program": "dft", "energy_above_hull_meV_per_atom": 64, "magnetic_order": "ferromagnetic", "kind_of_order_is_decided_in_this_method": false}, "notes_on_the_results": {"notes": ["Electrons, whose edge lies at the zone-boundary point k = (0, 0, 0.5): 5.58 mₑ at 11° from [011], 11.5 at 3° from a and 64 at 12° from [01−1], with a harmonic mean of 10.7. Their density-of-states mass, that of one band with both spins which would hold as many carriers as all their valleys do, is 4.51 mₑ. At the edge's own wavevector, the next band of its spin lies 0.21 eV higher. Among the states within 0.1 eV of the edge, that vertical distance falls to about 0.01 eV. The other spin's edge lies about 0.53 eV higher.", "Holes, whose edge lies at the zone-boundary point k = (0, 0, 0.5): 2.01 mₑ at 11° from b, 6.57 at 14° from [101] and 54 at 24° from a, with a harmonic mean of 4.49. Their density-of-states mass, that of one band with both spins which would hold as many carriers as all their valleys do, is 5.04 mₑ. At the edge's own wavevector, the next band of its spin lies 0.81 eV lower. Among the states within 0.1 eV of the edge, that vertical distance falls to about 0.49 eV. The other spin's edge lies about 0.02 eV lower.", "The gap of these bands, 0.58 eV, is well under HSE06's, 1.60, so their edges may be other states than the real ones, or have other shapes.", "The remaining notes are on the crystal's structure and ground state.", "The magnetic order is undecided, since the lowest states are too close to rank with confidence.", "The gap depends on the order: in r²SCAN+U and on the same k-points, another state, with opposed spins and no net moment, has a gap that is 0.05 eV wider."], "on_the_method": {"known_error": "We have no test on magnets or on bands as narrow as its electrons' and holes', whose masses depend strongly on the functional and the U, and whose real carriers often hop as small polarons."}}, "run_times": {"this_property": ["r²SCAN+U single point with band energies, 5 runs (12 atoms, 144 k-points, spin-polarised): from 75 s (bands at 74 k-points) to 3.1 min (bands at 320 k-points) on 16 vCPUs (Intel Xeon), summing to 11 min.", "BoltzTraP2, band interpolation and Boltzmann transport (12 atoms, 7 bands, 515 irreducible k-points): 7 s on 4 vCPUs (AMD EPYC).", "Together these used 2.8 vCPU-hours."]}}